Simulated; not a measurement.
{"formula": "CeFe4P12", "space_group": "Im-3", "property": "point defect", "of": {"defect": "Si on P's site"}, "method": {"name": "r²SCAN supercell at one k-point, searched from several starting structures in PBEsol, corrected for its size, and set against HSE06's band edges", "program": "VASP 6.6.1, with our DFT code for the band edges and the permittivity, and pydefect 0.10.1 for the correction", "known_error": "Twenty-four acceptors' levels were 0.26 eV from measured ones on average, and mostly too deep; formation energies were 0.5 eV off for Schottky and Frenkel pairs, nearly all in halides, and a like calculation of neutral oxygen vacancies was 0.8 eV off."}, "notes": ["Charges from +1 to −1 were calculated, in a supercell of 68 atoms whose images lie 11.0 Å apart. There, at one mean-value k-point, away from Γ, VASP relaxed nine defect structures with PBEsol, and then, with r²SCAN, the best at each charge that the defect held. A relaxation stops, often at its first step in the second functional, once it is predicted to gain under 4 meV more in the first or 8 meV in the second, and that gain is counted. One that runs out of steps may have up to 50 meV left. The size correction (after Kumagai and Oba) uses a static permittivity of 38.", "Only the nearest neighbours are listed, so longer bonds may be left out. HSE06 may make the gap of a non-magnetic compound of Fe far too wide, as it does pyrite's by over 1 eV, so levels may lie nearer one edge or both than is given. The edges' error also passes into the formation energies of charged states, and of those with a shallow or localised carrier.", "The remaining notes are on the crystal's structure and ground state.", "r²SCAN leaves the 4f electron of trivalent Ce at the Fermi level, which can make an insulator a metal. A partly filled 4f shell has several states in r²SCAN, and a calculation can end in one that is up to 0.1 eV per atom above the lowest."], "caution": "Some of these results are doubtful; see the notes after them.", "structure": {"cell": {"a": 7.761}, "sites": [["Ce", "2a", 0, 0, 0], ["Fe", "8c", 0.25, 0.25, 0.25], ["P", "24g", 0, 0.151, 0.3513]], "relaxed_in": "r²SCAN", "starting_structure": "a calculated one from the Materials Project"}, "values": {"host_band_gap_eV": 1.15, "stable_charges": [0, -1], "transition_levels": [{"charges": "0/-1", "above_valence_band_eV": 0.01, "below_conduction_band_eV": 1.15, "kind": "shallow acceptor"}], "formation_energy_with_fermi_level_at_valence_band_top_eV": {"0": 1.26, "-1": 1.27}, "formation_energy_with_fermi_level_in_mid_gap_eV": 0.69, "growth_for_these_energies": {"favours_the_defect": "most", "chemical_potentials_from_elements_at_0_K_eV": {"Si": -0.08, "P": -0.34}, "in_equilibrium_with": ["solid CeP from the Materials Project", "solid FeSi₂ from the Materials Project", "solid FeSi₄P₄ from the Materials Project"]}}, "ground_state": {"method": "r²SCAN", "program": "our DFT code", "energy_above_hull_meV_per_atom": 0, "magnetic_order": "none"}, "notes_on_the_results": {"notes": ["Aligned by the mean electrostatic potential, HSE06's valence-band top lies 0.43 eV below r²SCAN's, and its conduction-band bottom 0.16 eV above r²SCAN's, whose gap is 0.56 eV with the supercell's settings. Unless it is said below, a deep level stays put while those edges move, so its depth changes by that edge's shift.", "The level (0/−1) is shallow: no deeper state of its hole was found by a search that began in PBEsol, and a hydrogen-like model with a calculated band mass of 0.83 free-electron masses binds it by under 0.01 eV.", "At a charge of −1, it has 2 Fe at 2.29 Å and 2 P at 2.30 to 2.38 Å, where P had 2 Fe at 2.23 Å and 2 P at 2.31 to 2.34 Å.", "Much of the conduction-band bottom lies on Ce, whose 4f levels r²SCAN misplaces, so the defect's levels are less sure than usual. This method can miss carriers that trap themselves on low-spin Co in its oxides, so it may miss one on Fe here, and a shallow level may in truth be deep.", "With the Fermi level at the valence-band top, the formation energy is 1.85 eV at a charge of +1. By these runs that charge is never stable, and in a larger cell the defect may not keep it.", "The remaining notes are on the crystal's structure and ground state.", "At its size, the gap in r²SCAN is typically 20 to 40% too narrow, by our tests, and can be under half the real one."]}, "run_times": {"this_property": ["Our DFT code, r²SCAN single point (17 atoms, 4×4×4 k-mesh): 22 s on 4 vCPUs (Intel Xeon Platinum 8175M).", "Our DFT code, HSE06 single point with band energies (17 atoms, 4×4×4 k-mesh, bands at 1 k-point): 54 s on 16 vCPUs (Intel Xeon).", "Our DFT code, r²SCAN single point with band energies (17 atoms, 5×5×5 k-mesh, bands at 4 k-points): 10 s on 4 vCPUs (Intel Xeon).", "Our DFT code, r²SCAN DFPT Γ-point phonons, permittivity and Born charges with their ground state (17 atoms, 6×6×6 k-mesh, 8×8×8 k-mesh for the field's response in a reduced basis): 9.9 min on 16 vCPUs (AMD EPYC).", "pydefect, finite-size charge corrections, 8 runs: 2 to 3 s each on 4 vCPUs (AMD EPYC), summing to 19 s.", "Its runs, timed or not, include those on the perfect crystal, and any on an element, but not those behind its hull of competing phases."]}}